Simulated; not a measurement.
{"formula": "ZrMo2", "space_group": "P6_3/mmc", "property": "relaxed structure and formation energy", "method": {"name": "r²SCAN", "program": "dft", "known_error": "On alloys and other crystals with few anions or none in our tests, it missed measured formation enthalpies by 0.05 eV per atom and volumes by 1.5% on average. Its competing phases and elements may have used any of our builds. Put on one zero, their energies agreed within 0.13 meV per atom in nine of ten, but about one magnetic run in fifty ended in another state."}, "notes": ["A learned potential took the relaxation's first steps, and DFT finished it. No distortion of lower symmetry was looked for, except any that an order of spins or orbitals brings, so the crystal may be unstable against one.", "The hull is built from a list of measured and predicted phases of these elements, in the same method. Most of those were relaxed by a learned potential and then loosely by DFT, which in a few left the potential's cell as it was.", "In our tests the cohesive energies of 22 transition metals missed by 0.4 eV per atom on average, and a compound carries its elements' errors in proportion.", "The states at the Fermi level are averaged over about 0.1 eV.", "A label such as Mo1 counts that element's sites, in the structure's order.", "The formation energy is relative to ω-Zr (lower in r²SCAN than its usual form) and bcc Mo."], "values": {"formation_energy_eV_per_atom": -0.104, "energy_above_hull_meV_per_atom": 26, "cohesive_energy_eV_per_atom": 5.75, "band_gap_eV": 0.0, "states_at_fermi_level_per_eV_per_atom": 0.53, "unenhanced_sommerfeld_coefficient_mJ_per_K2_per_mol_of_atoms": 1.24, "density_g_per_cm3": 8.58, "volume_Å3_per_atom": 18.27, "magnetic_order": "none", "dimensions_of_bonding": 3, "is_polar": false, "nearest_neighbours_Å": {"Mo–Mo": 2.67, "Zr–Mo": 3.08}, "neighbours": {"Zr": "12 Mo (3 at 3.08 and 9 at 3.17 Å) and 4 Zr (1 at 3.28 and 3 at 3.29 Å)", "Mo1": "6 Mo at 2.68 Å and 6 Zr at 3.17 Å [icosahedron]", "Mo2": "6 Mo (2 at 2.67, 2 at 2.68 and 2 at 2.75 Å) and 6 Zr (2 at 3.08 and 4 at 3.17 Å) [icosahedron]"}, "lowest_mixture_of_other_formulas": [{"formula": "ZrMo5", "space_group": "C2/m", "share_of_atoms": 0.588, "formation_energy_eV_per_atom": -0.012, "structure_is_from": "Alexandria"}, {"formula": "Zr4Mo3", "space_group": "P6/mmm", "share_of_atoms": 0.412, "formation_energy_eV_per_atom": -0.04, "structure_is_from": "Alexandria"}], "energy_above_that_mixture_meV_per_atom": -81}, "measured": ["Measured on ZrMo2 (Laves, Fd-3m): band gap 0 eV (a metal, no gap).", "Measured on ZrMo2 (C15 Laves, Fd-3m): density 8605 kg/m³ (polycrystal, theoretical density from lattice constant, XRD).", "Measured on ZrMo2 (C15 Laves, Fd-3m): density 8605 kg/m³, or 8.605 g/cm³ (polycrystal, X-ray density).", "Measured on ZrMo2 (Fd-3m): formation enthalpy -0.06011 eV/atom (powder, high-temperature direct synthesis calorimetry).", "Measured on ZrMo2 (Fd-3m): formation enthalpy -17.4 kJ/mol (powder, high-temperature direct synthesis calorimetry).", "Measured on ZrMo2 (Fd-3m): volume 18.36 Å³/atom (diffraction).", "Measured on ZrMo2 (Fd-3m): volume 18.15 Å³/atom (diffraction)."], "structure": {"cell": {"a": 5.418, "c": 8.624}, "sites": [["Zr", "4f", "1/3", "2/3", 0.0599], ["Mo", "2a", 0, 0, 0], ["Mo", "6h", 0.8308, 0.6616, 0.25]], "relaxed_in": "r²SCAN", "before_relaxation": {"source": "a calculated one from the Open Quantum Materials Database", "space_group": "P6_3/mmc", "cell": {"a": 5.427, "c": 8.667}, "sites": [["Zr", "4f", "1/3", "2/3", 0.0603], ["Mo", "2a", 0, 0, 0], ["Mo", "6h", 0.8306, 0.6612, 0.25]]}}, "notes_on_the_results": {"notes": ["The crystal lies 26 meV per atom above another structure of this formula, a measured one (COD 1522745) in space group Fd-3m. That structure has a formation energy of −0.130 eV per atom and 18.3 Å³ per atom, and is listed with 6 atoms in its primitive cell. On its own mesh of k-points, that structure's gap is zero in r²SCAN.", "The relaxed crystal is itself among the listed phases, one built by analogy.", "No lower state came from starting with parallel spins."]}, "run_times": {"relaxation_and_ground_state": ["The learned potential PET-MAD, first guess at the structure, which DFT may not use (12 atoms): 12 s on 4 vCPUs (Intel Xeon).", "r²SCAN single point, 5 runs (12 atoms): from 12 s (196 k-points, light settings) to 20 s (486 k-points) on 4 vCPUs (Intel Xeon), summing to 81 s.", "r²SCAN relaxation, 2 runs (12 atoms): 9 s (245 k-points, 5 steps) and 18 s (486 k-points, 4 steps) on 16 vCPUs (Intel Xeon).", "r²SCAN single point with band energies (12 atoms, 320 k-points, bands at 95 k-points): 13 s on 16 vCPUs (Intel Xeon).", "Together these used 17 vCPU-minutes."]}}